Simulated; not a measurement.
{"formula": "C", "space_group": "P6_3/mmc", "property": "dilute substitutional solute", "of": {"solute": "Ir"}, "method": {"name": "r²SCAN+rVV10 supercell, relaxed in a fixed cell and corrected for its strain", "program": "dft", "known_error": "In pure non-magnetic metals, plain r²SCAN missed 22 measured heats of solution by 0.13 eV on average and up to 0.5, 32 changes of volume by 0.6 Å³ and up to 3.8, with transition metals' the worst, and 18 bindings with a vacancy by 0.07 eV and up to 0.2, and all three heats at saturation were 0.3 to 0.7 eV too high."}, "notes": ["One atom of Ir took the place of one of C in a supercell of 80 atoms that repeats every 9.3 Å, and the atoms were relaxed in the fixed cell. Each of two unlike sites was calculated.", "No site between the atoms was calculated. Each relaxation kept its starting symmetry, so a lower form with less would have been missed. Zero-point motion and the entropy of vibrations are left out.", "An element's sites are numbered in the order in which the structure lists them."], "caution": "Some of these results are doubtful; see the notes after them.", "structure": {"cell": {"a": 2.455, "c": 6.679}, "sites": [["C", "2b", 0, 0, 0.25], ["C", "2c", "1/3", "2/3", 0.25]], "relaxed_in": "r²SCAN+rVV10", "starting_structure": "a measured one from the Crystallography Open Database"}, "values": {"replaces": "C", "site": ["C", "2b", 0, 0, 0.25], "heat_of_solution_from_its_element_eV": 5.59, "heat_of_solution_at_saturation_eV": 5.59, "change_of_volume_Å3_per_solute_atom": 6.7, "strongest_binding_with_a_neighbouring_vacancy_eV": null}, "ground_state": {"method": "r²SCAN+rVV10", "program": "dft", "energy_above_hull_meV_per_atom": 0, "magnetic_order": "none"}, "notes_on_the_results": {"notes": ["Its heat of solution on C1 is 5.59 eV, counted from fcc Ir (space group Fm-3m). It would be 5.63 eV on C2. None of the compounds of Ir that were calculated would form first, so the heat at saturation is the same. The higher that is, the less dissolves.", "Relaxing moves the nearest atoms: 3 C by 0.15 Å outwards on average. By the cell's stress and the host's bulk modulus, each atom of Ir would swell the crystal by 6.7 Å³, or 76% of a mean atom's volume. For the fixed cell's strain, 0.04 eV has been taken off its energy there. For so large a misfit, larger cells changed the heats by up to 0.2 eV in our tests. The Ir has next to no moment.", "With a vacancy of C2 at 1.42 Å, the Ir moves into the empty site, and the cell lies 6.87 eV under the two apart. That makes other defects, so it isn't counted as a binding.", "Only the neutral solute was calculated. The host's bands only touch or overlap slightly, so the real crystal may have a gap, and a charged solute may then cost less.", "The remaining notes are on the crystal's structure and ground state.", "The ground state's bands, in r²SCAN+rVV10, touch or overlap only slightly, and that functional can close a real gap."]}, "run_times": {"this_property": ["Choice of a supercell: 2 s on 16 vCPUs (Intel Xeon).", "r²SCAN+rVV10 single point, 10 runs: from 12 s (4 atoms, 4,800 k-points) to 7.6 min (80 atoms, 240 k-points, spin-polarised) on 16 vCPUs (AMD EPYC), summing to 22 min.", "r²SCAN+rVV10 relaxation in a fixed cell, 10 runs (3×3×3 k-mesh): from 35 s (80 atoms, 5 steps) to 1.8 min (79 atoms, 19 steps) on 16 vCPUs, summing to 11 min.", "Together these used 8.9 vCPU-hours.", "Its runs, timed or not, include those on the perfect crystal, but not any shared ones behind its elements' energies and its competing phases."]}}